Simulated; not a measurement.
{"formula": "MgVNi14", "space_group": "P4/mmm", "property": "Bader charges", "method": {"name": "r²SCAN, with Bader's analysis of the density", "program": "our DFT code", "known_error": "In our tests on over 100 crystals, our DFT code's and VASP's mean charges of an element differed by 0.01 e in the median, and by about 0.3 e at most, in perchlorates, where our DFT code's match a calculation with all the electrons."}, "notes": ["Sites are numbered by element in the order of the structure's list, and are given only where an element's atoms differ by 0.05 e or more.", "A Bader charge is not an oxidation state: in a salt it's usually smaller, and in an alloy it also counts how the atoms share the space.", "Our own script averages the atoms' charges, and gives any maximum of the density on a bond between two like atoms of a non-metal or metalloid to those atoms.", "Electrons between the atoms, as in an electride, count as an atom's unless the density has a maximum there.", "The remaining notes are on the crystal's structure and ground state.", "r²SCAN can give a metal moments that are too large, or that the real one lacks, and can choose the wrong order."], "values": {"mean_charges_e": {"Mg": 1.59, "V": 1.14, "Ni": -0.2}, "charges_of_unlike_sites_e": {"Ni1": -0.03, "Ni2": 0.08, "Ni3": -0.02, "Ni4": -0.45, "Ni5": -0.23}, "mean_basin_volumes_Å3": {"Mg": 4.6, "V": 9.2, "Ni": 11.5}}, "structure": {"cell": {"a": 4.98, "c": 7.026}, "sites": [["Mg", "1a", 0, 0, 0], ["V", "1c", 0.5, 0.5, 0], ["Ni", "1b", 0, 0, 0.5], ["Ni", "1d", 0.5, 0.5, 0.5], ["Ni", "2e", 0, 0.5, 0.5], ["Ni", "2f", 0, 0.5, 0], ["Ni", "8r", 0.2539, 0.2539, 0.2559]], "relaxed_in": "r²SCAN", "starting_structure": "a calculated one from the Alexandria database"}, "ground_state": {"method": "r²SCAN", "program": "our DFT code", "energy_above_hull_meV_per_atom": 39, "magnetic_order": "ferrimagnetic"}, "run_times": {"this_property": ["Our DFT code, r²SCAN single point with Bader charges (16 atoms, 1,210 k-points, spin-polarised): 2.7 min on 16 vCPUs (Intel Xeon)."]}}